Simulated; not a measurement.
{"subject": "A step of wet etching: the Si–N bond of Si(NHSiH₃)₂(NH₂)–NH₂, attacked in water by two HF, with 3 further water molecules", "context": "The cluster is a free molecule that stands for one site of silicon nitride, with no lattice to hold it. The etchant is met in concentrated HF. Clusters and etchants are crossed systematically, so this needn't be a workable etch, and one step's rate isn't a film's etch rate.", "cluster_smiles": "N[Si:1](N[SiH3])(N[SiH3])[NH2:2]", "etchant_smiles": "[FH:3].F", "numbered_atoms": "1 is the centre, 2 leaves it, and 3 or an atom like it attacks. Protons on N, O, S and halogens are free to move, so the names are of the starting forms.", "total_charge": 0, "method": {"search": "A learned potential (OrbMol-v2), with a correction for the solvent that we fitted to DFT, searched at random for the complexes, intermediates and saddles, with protons passing directly or by way of the other molecules. It kept only paths on which the named etchant breaks the named bond, though a water may bind the centre too, and which leave the cluster's other bonds whole. So an attack by another of the molecules, on another bond or on a capping group may be faster. Most of that search ran on a quicker network that we taught to copy the potential, which then refined the lowest. All structures are closed shells, so no path by way of radicals, or of the solid's own electrons and holes, was searched.", "structures_and_vibrations": "B3LYP-D4 in PySCF, in a C-PCM continuum of water with SMD's radii (but at least 2 Å for metals), then converged the lowest candidates, followed each saddle downhill to both its ends by relaxations in short steps, and gave the vibrations, by differences of its forces. Its basis is def2-SVP on H to F, and def2-TZVP on heavier atoms without the main groups' f functions, with diffuse functions on N, chalcogens and halogens. Every structure, vibration and energy here is from DFT or beyond. ", "energies": "Final energies are single points by PySCF, in the def2-TZVPD basis with density fitting, in SMD's continuum of water at 25 °C, with SMD18's radii for Br and I and at least 2 Å for each metal. Elements past Kr have def2's scalar-relativistic core potentials, and there is no other relativity, no spin–orbit coupling and no counterpoise correction. The second continuum is C-PCM, with 1.2 times the van der Waals radii (1.32 Å for H, and at least 2.4 Å for metals) and no surface tensions. The values in a vacuum are on the same structures. There most ions with two or more negative charges don't bind their last electrons, which only the basis holds in. CCSD(T) is a composite estimate of its basis limit in a vacuum, with ωB97M-V's solvation energy added: Hartree–Fock in quadruple zeta, MP2's correlation extrapolated from triple and quadruple zeta (both by PySCF), and Psi4's DLPNO-CCSD(T) less its local MP2 in triple zeta, with its normal cut-offs, but for a tight one on pairs and looser ones on triples. The bases are jun-cc-pV(n+d)Z for H, B to F and Al to Cl, cc-pwCVnZ for the d block, and aug-cc-pwCVnZ less its highest diffuse shell for the heavier p block, with core potentials from Cu on. The d block's outer cores and the heavier p block's d shells are correlated, and other cores are frozen. On 14 small reactions of ours, the local approximation was 0.014 eV (0.6% of their mean size) from canonical CCSD(T) on average, and at most 0.04 eV (3%), and bound every complex a little too weakly.", "charges_and_bond_orders": "Charges, Wiberg's bond orders (both in intrinsic atomic orbitals) and frontier levels are ωB97M-V's in SMD. Atoms are numbered by their lines in that point's own structure, and angles are in degrees.", "free_energies": "A free energy adds to each method's energy the zero-point and thermal terms of a rigid rotor and harmonic oscillator, with Grimme's free-rotor entropy for soft modes, at 1 mol/L. Each state is the lowest arrangement that was found for it, with no symmetry number or entropy of conformers, so values are for one bond. Changes of conformer and of hydrogen bonds, the moves of protons away from an intermediate's centre or within the reactants' and products' complexes, and a metal's uptake of water are all taken to be fast.", "barriers_and_rates": "The barrier is the largest rise in free energy along the path, from the separate reactants, their complex, or any intermediate that is reached before that rise's top. B3LYP-D4, with estimated thermal terms, judges which minima off the path are so reached. But where such a minimum seemed deep enough to raise the barrier, and its way in lay within about 30 kJ/mol of that top, ωB97M-V at 25 °C settles it for all methods. Every method's barrier is along the path that is lowest by ωB97M-V, which needn't be its own lowest. Rates are Eyring's, with no tunnelling or recrossing. The continuum is that of pure water at 25 °C at every temperature, which is a rough stand-in for a hot or concentrated bath, and its own entropy is counted in the energy. Bringing molecules together costs a gas's entropy here, so a barrier from the separate reactants probably grows too fast with temperature, by roughly 15 kJ/mol in 100 K, and these rates give no reliable activation energy."}, "known_errors": "These calculations missed their check against measurements, in every method. On 31 measured rates of molecules in water, ωB97M-V's barriers are 13 kJ/mol (17%) off on average, which is over a hundredfold in rate. It orders 49 of 53 clearly different pairs of molecules' rates rightly, but its differences are about as far off as the measured ones are large. Against 19 etch rates of Si, Ge and their compounds, each taken as one site's barrier, it's 27 kJ/mol (30%) off, and orders only 16 of 21 clear pairs rightly, so it doesn't predict selectivities. Its 22 activation energies are 30 kJ/mol (51%) too low on average. No molecule tested an oxidation, fluoride's attack on Si, or any bond of Si or Ge but Si–O, and nothing tested HfO₂, ZrO₂, a low-k film or any III–V compound but AlN. For Si–N bonds, ωB97M-V's barriers are 38 kJ/mol (40%) too low on average against six etch rates of silicon nitride, and they wrongly make it faster than silica in dilute HF. In our own tests, three new searches in place of the one, with an earlier and less thorough way of following them up, moved 102 barriers by 4 kJ/mol (6%) on average, 13 of them by over 10, and by at most 26. Converging and vibrating the structures again in a triple-zeta basis on every atom moved 21 smaller cases' barriers by 1.2 kJ/mol (1.4%) on average, and by at most 4. The forces leave out the grid's response. Adding it, on a finer grid, moved 34 structures' free energies by 0.3 kJ/mol on average (0.4% of a typical barrier), and by at most 3.", "separate_reactants": {"about": "The zero of every level is the cluster alone at 1 mol/L, and the etchant together with its waters at 1 mol/L, each in the continuum. That leaves out the coming together of HF and HF from a dilute bath, whose free energy is +4 kJ/mol by ωB97M-V at 1 mol/L, from three waters round each.", "cluster": {"centre": "Si2", "centre's_charge": 1.74, "centre's_neighbours": [{"atoms": "Si2–N3", "group": "NH₂, which leaves", "length_ang": 1.723, "bond_order": 0.78, "charge": -1.05, "hydrogen_bonds_accepted": 0}, {"atoms": "Si2–N1", "group": "NH₂", "length_ang": 1.717, "bond_order": 0.82, "charge": -1.05, "hydrogen_bonds_accepted": 0, "angle_from_the_leaving_atom": 124}, {"atoms": "Si2–N4", "group": "NH(Si)", "length_ang": 1.727, "bond_order": 0.76, "charge": -1.2, "hydrogen_bonds_accepted": 0, "angle_from_the_leaving_atom": 103}, {"atoms": "Si2–N6", "group": "NH(Si)", "length_ang": 1.727, "bond_order": 0.76, "charge": -1.2, "hydrogen_bonds_accepted": 0, "angle_from_the_leaving_atom": 103}], "highest_filled_eV": -9.36, "lowest_empty_eV": 0.837}, "etchant_with_its_waters": {"molecules": "2 HF + 3 H₂O", "highest_filled_eV": -11.835}}, "mechanism": "associative: the centre takes a new group, and the bond breaks afterwards", "lowest_path_found": [{"point": "the reactants' complex", "molecules": "Si₃H₁₃N₄⁺ + HF₂⁻ + 3 H₂O", "free_energy_at_25_C_kJ_per_mol": {"ωB97M-V": -12.8, "PBE0-D3(BJ)": -15.2, "r²SCAN-D4": -14.7, "LC-ωPBE-D3(BJ)": -15.7, "ωB97M-V in C-PCM": -8.9}, "energy_without_thermal_terms_by_ωB97M-V_kJ_per_mol": -71.0, "centre": "Si2", "centre's_charge": 1.78, "centre's_neighbours": [{"atoms": "Si2–N7", "group": "NH₃, which leaves", "length_ang": 1.838, "bond_order": 0.54, "charge": -0.8, "hydrogen_bonds_accepted": 0}, {"atoms": "Si2–N1", "group": "NH₂", "length_ang": 1.688, "bond_order": 0.88, "charge": -1.04, "hydrogen_bonds_accepted": 0, "angle_from_the_leaving_atom": 109}, {"atoms": "Si2–N3", "group": "NH(Si)", "length_ang": 1.701, "bond_order": 0.81, "charge": -1.19, "hydrogen_bonds_accepted": 0, "angle_from_the_leaving_atom": 107}, {"atoms": "Si2–N5", "group": "NH(Si)", "length_ang": 1.696, "bond_order": 0.82, "charge": -1.2, "hydrogen_bonds_accepted": 0, "angle_from_the_leaving_atom": 103}]}, {"point": "saddle 1", "what": "Between the two ends of its descents, Si2–F9 forms and H25 moves from F9 to F8.", "unstable_mode_per_cm": "68i", "that_mode_mostly_changes": ["Si2–F9"], "free_energy_at_25_C_kJ_per_mol": {"ωB97M-V": 5.2, "PBE0-D3(BJ)": 9.0, "r²SCAN-D4": 3.4, "LC-ωPBE-D3(BJ)": 5.8, "ωB97M-V in C-PCM": 12.2}, "energy_without_thermal_terms_by_ωB97M-V_kJ_per_mol": -66.8, "centre": "Si2", "centre's_charge": 1.76, "centre's_neighbours": [{"atoms": "Si2–N7", "group": "NH₃, which leaves", "length_ang": 1.867, "bond_order": 0.54, "charge": -0.78, "hydrogen_bonds_accepted": 0}, {"atoms": "Si2–N1", "group": "NH₂", "length_ang": 1.719, "bond_order": 0.81, "charge": -1.01, "hydrogen_bonds_accepted": 1, "angle_from_the_leaving_atom": 98}, {"atoms": "Si2–N3", "group": "NH(Si)", "length_ang": 1.704, "bond_order": 0.82, "charge": -1.18, "hydrogen_bonds_accepted": 0, "angle_from_the_leaving_atom": 101}, {"atoms": "Si2–N5", "group": "NH(Si)", "length_ang": 1.701, "bond_order": 0.81, "charge": -1.18, "hydrogen_bonds_accepted": 0, "angle_from_the_leaving_atom": 103}, {"atoms": "Si2–F9", "group": "F", "length_ang": 2.565, "bond_order": 0.09, "charge": -0.61, "hydrogen_bonds_accepted": 1, "angle_from_the_leaving_atom": 172}], "other_changing_bonds": [{"atoms": "F8–H25", "length_ang": 1.125, "bond_order": 0.42}, {"atoms": "F9–H25", "length_ang": 1.16, "bond_order": 0.39}]}, {"point": "intermediate 1", "what": "an adduct", "molecules": "Si₃H₁₃N₄F + HF + 3 H₂O", "free_energy_at_25_C_kJ_per_mol": {"ωB97M-V": -42.4, "PBE0-D3(BJ)": -42.0, "r²SCAN-D4": -49.9, "ωB97M-V in C-PCM": -37.4}, "energy_without_thermal_terms_by_ωB97M-V_kJ_per_mol": -120.6, "centre": "Si2", "centre's_charge": 1.76, "centre's_neighbours": [{"atoms": "Si2–N7", "group": "NH₃, which leaves", "length_ang": 2.009, "bond_order": 0.42, "charge": -0.76, "hydrogen_bonds_accepted": 0}, {"atoms": "Si2–N1", "group": "NH₂", "length_ang": 1.759, "bond_order": 0.74, "charge": -1.0, "hydrogen_bonds_accepted": 1, "angle_from_the_leaving_atom": 88}, {"atoms": "Si2–N3", "group": "NH(Si)", "length_ang": 1.737, "bond_order": 0.76, "charge": -1.18, "hydrogen_bonds_accepted": 0, "angle_from_the_leaving_atom": 91}, {"atoms": "Si2–N5", "group": "NH(Si)", "length_ang": 1.76, "bond_order": 0.71, "charge": -1.16, "hydrogen_bonds_accepted": 1, "angle_from_the_leaving_atom": 89}, {"atoms": "Si2–F8", "group": "F", "length_ang": 1.73, "bond_order": 0.46, "charge": -0.63, "hydrogen_bonds_accepted": 0, "angle_from_the_leaving_atom": 178}]}, {"point": "saddle 2", "what": "Between the two ends of its descents, H25 moves from O12 to N1 and H31 moves from F9 to O12.", "unstable_mode_per_cm": "916i", "that_mode_mostly_changes": ["N1–H25", "O12–H25", "F9–H31", "O12–H31"], "free_energy_at_25_C_kJ_per_mol": {"ωB97M-V": -41.0, "r²SCAN-D4": -52.1, "LC-ωPBE-D3(BJ)": -46.4, "ωB97M-V in C-PCM": -34.5}, "energy_without_thermal_terms_by_ωB97M-V_kJ_per_mol": -98.7, "centre": "Si2", "centre's_charge": 1.76, "centre's_neighbours": [{"atoms": "Si2–N7", "group": "NH₃, which leaves", "length_ang": 1.976, "bond_order": 0.45, "charge": -0.78, "hydrogen_bonds_accepted": 0}, {"atoms": "Si2–N1", "group": "NH₂", "length_ang": 1.793, "bond_order": 0.65, "charge": -0.92, "hydrogen_bonds_accepted": 1, "angle_from_the_leaving_atom": 88}, {"atoms": "Si2–N3", "group": "NH(Si)", "length_ang": 1.729, "bond_order": 0.78, "charge": -1.17, "hydrogen_bonds_accepted": 0, "angle_from_the_leaving_atom": 91}, {"atoms": "Si2–N5", "group": "NH(Si)", "length_ang": 1.748, "bond_order": 0.74, "charge": -1.16, "hydrogen_bonds_accepted": 1, "angle_from_the_leaving_atom": 90}, {"atoms": "Si2–F8", "group": "F", "length_ang": 1.733, "bond_order": 0.46, "charge": -0.62, "hydrogen_bonds_accepted": 0, "angle_from_the_leaving_atom": 179}], "other_changing_bonds": [{"atoms": "N1–H25", "length_ang": 1.376, "bond_order": 0.36}, {"atoms": "F9–H31", "length_ang": 1.172, "bond_order": 0.38}, {"atoms": "O12–H25", "length_ang": 1.154, "bond_order": 0.49}, {"atoms": "O12–H31", "length_ang": 1.179, "bond_order": 0.46}]}, {"point": "intermediate 2", "what": "an adduct", "molecules": "Si₃H₁₄N₄F⁺ + F⁻ + 3 H₂O", "free_energy_at_25_C_kJ_per_mol": {"ωB97M-V": -74.3, "PBE0-D3(BJ)": -71.2, "r²SCAN-D4": -79.5, "LC-ωPBE-D3(BJ)": -75.4, "ωB97M-V in C-PCM": -68.8}, "energy_without_thermal_terms_by_ωB97M-V_kJ_per_mol": -160.5, "centre": "Si2", "centre's_charge": 1.78, "centre's_neighbours": [{"atoms": "Si2–N7", "group": "NH₃, which leaves", "length_ang": 1.954, "bond_order": 0.47, "charge": -0.79, "hydrogen_bonds_accepted": 0}, {"atoms": "Si2–N1", "group": "NH₃", "length_ang": 1.861, "bond_order": 0.54, "charge": -0.8, "hydrogen_bonds_accepted": 0, "angle_from_the_leaving_atom": 87}, {"atoms": "Si2–N3", "group": "NH(Si)", "length_ang": 1.721, "bond_order": 0.8, "charge": -1.17, "hydrogen_bonds_accepted": 0, "angle_from_the_leaving_atom": 92}, {"atoms": "Si2–N5", "group": "NH(Si)", "length_ang": 1.722, "bond_order": 0.8, "charge": -1.17, "hydrogen_bonds_accepted": 0, "angle_from_the_leaving_atom": 91}, {"atoms": "Si2–F8", "group": "F", "length_ang": 1.725, "bond_order": 0.46, "charge": -0.62, "hydrogen_bonds_accepted": 0, "angle_from_the_leaving_atom": 175}]}, {"point": "saddle 3", "what": "Between the two ends of its descents, Si2–N7 breaks.", "unstable_mode_per_cm": "61i", "that_mode_mostly_changes": ["Si2–N7"], "free_energy_at_25_C_kJ_per_mol": {"ωB97M-V": -40.0, "PBE0-D3(BJ)": -32.9, "r²SCAN-D4": -41.4, "LC-ωPBE-D3(BJ)": -35.7, "ωB97M-V in C-PCM": -30.9}, "energy_without_thermal_terms_by_ωB97M-V_kJ_per_mol": -104.6, "centre": "Si2", "centre's_charge": 1.88, "centre's_neighbours": [{"atoms": "Si2–N7", "group": "NH₃, which leaves", "length_ang": 3.0, "bond_order": 0.06, "charge": -0.86, "hydrogen_bonds_accepted": 0}, {"atoms": "Si2–N1", "group": "NH₃", "length_ang": 1.809, "bond_order": 0.59, "charge": -0.82, "hydrogen_bonds_accepted": 0, "angle_from_the_leaving_atom": 73}, {"atoms": "Si2–N3", "group": "NH(Si)", "length_ang": 1.685, "bond_order": 0.84, "charge": -1.19, "hydrogen_bonds_accepted": 0, "angle_from_the_leaving_atom": 75}, {"atoms": "Si2–N5", "group": "NH(Si)", "length_ang": 1.688, "bond_order": 0.84, "charge": -1.19, "hydrogen_bonds_accepted": 0, "angle_from_the_leaving_atom": 81}, {"atoms": "Si2–F8", "group": "F", "length_ang": 1.627, "bond_order": 0.61, "charge": -0.59, "hydrogen_bonds_accepted": 0, "angle_from_the_leaving_atom": 169}], "other_imaginary_modes_counted_as_real_per_cm": ["10i"]}, {"point": "the products' complex", "molecules": "Si₃H₁₂N₃OF + NH₄⁺ + F⁻ + 2 H₂O", "free_energy_at_25_C_kJ_per_mol": {"ωB97M-V": -107.8, "PBE0-D3(BJ)": -100.4, "r²SCAN-D4": -112.8, "LC-ωPBE-D3(BJ)": -108.2, "ωB97M-V in C-PCM": -96.8}, "energy_without_thermal_terms_by_ωB97M-V_kJ_per_mol": -187.0, "centre": "Si2", "centre's_charge": 1.79, "centre's_neighbours": [{"atoms": "Si2–N7", "group": "NH₄, which leaves", "length_ang": 3.687, "bond_order": 0, "charge": -0.63, "hydrogen_bonds_accepted": 0}, {"atoms": "Si2–N1", "group": "NH₃", "length_ang": 1.971, "bond_order": 0.44, "charge": -0.78, "hydrogen_bonds_accepted": 0}, {"atoms": "Si2–N3", "group": "NH(Si)", "length_ang": 1.729, "bond_order": 0.76, "charge": -1.19, "hydrogen_bonds_accepted": 0}, {"atoms": "Si2–N5", "group": "NH(Si)", "length_ang": 1.736, "bond_order": 0.76, "charge": -1.18, "hydrogen_bonds_accepted": 0}, {"atoms": "Si2–F8", "group": "F", "length_ang": 1.758, "bond_order": 0.44, "charge": -0.61, "hydrogen_bonds_accepted": 1}, {"atoms": "Si2–O10", "group": "OH", "length_ang": 1.695, "bond_order": 0.67, "charge": -0.9, "hydrogen_bonds_accepted": 1}]}], "barrier": {"at_25_C_kJ_per_mol": {"ωB97M-V": 34.3, "PBE0-D3(BJ)": 38.3, "r²SCAN-D4": 38.0, "LC-ωPBE-D3(BJ)": 39.6, "ωB97M-V in C-PCM": 37.9}, "range_over_the_methods_kJ_per_mol": 5.3, "that_range_as_percent_of_ωB97M-V's_barrier": 15, "by_ωB97M-V_it_runs": "from intermediate 2 to saddle 3", "its_parts_by_ωB97M-V_kJ_per_mol": {"energy_in_a_vacuum": 52.5, "the_continuum": 3.4, "zero_point_energy": -14.0, "thermal_enthalpy": 4.5, "minus_T_times_entropy": -12.2}, "the_same_rise_by_the_structures'_B3LYP-D4_kJ_per_mol": 32.8}, "rates": [{"celsius": 25, "barrier_by_ωB97M-V_kJ_per_mol": 34.3, "log10_of_the_rate_per_second_with_1_mol_per_L_of_etchant_with_its_parts_together": {"ωB97M-V": 6.8, "PBE0-D3(BJ)": 6.1, "r²SCAN-D4": 6.1, "LC-ωPBE-D3(BJ)": 5.8, "ωB97M-V in C-PCM": 6.2}}, {"celsius": 80, "barrier_by_ωB97M-V_kJ_per_mol": 32.5, "log10_of_the_rate_per_second_with_1_mol_per_L_of_etchant_with_its_parts_together": {"ωB97M-V": 8.1, "PBE0-D3(BJ)": 7.5, "r²SCAN-D4": 7.5, "LC-ωPBE-D3(BJ)": 7.3, "ωB97M-V in C-PCM": 7.5}}], "net_reaction": {"about": "That bond's reaction with the neutral reagent, between separate molecules in the continuum with no explicit water, each at 1 mol/L but for water, which is pure. Against eight measured equilibria, ωB97M-V's net reactions are 28 kJ/mol (109%) too favourable for the four in which HF replaces a borate's OH, and 6 (47%) off on average for the rest. Against the NBS tables (Wagman et al., J. Phys. Chem. Ref. Data 11, Suppl. 2, 1982), ωB97M-V in SMD hydrates a lone HF 14 kJ/mol (43%) too weakly, and a water 4 kJ/mol (16%) too strongly, which by itself makes the side with HF too high.", "smiles": "F + N[Si](N)(N[SiH3])N[SiH3] >> N + N[Si](F)(N[SiH3])N[SiH3]", "free_energy_at_25_C_kJ_per_mol": {"ωB97M-V": -92.9, "PBE0-D3(BJ)": -88.8, "r²SCAN-D4": -96.0, "LC-ωPBE-D3(BJ)": -90.0, "CCSD(T)": -91.0, "ωB97M-V in C-PCM": -95.4}, "energy_without_thermal_terms_by_ωB97M-V_kJ_per_mol": -88.1}, "other_saddles_or_held_points": {"about": "These are the structures' own B3LYP-D4 energies, with no thermal terms, above the reactants' complex. None is on the paths above.", "list": [{"between": ["the products' complex", "an adduct"], "is_a_saddle": true, "energy_kJ_per_mol": -28.7, "changing_bonds_ang": ["Si–N 2.88"]}, {"between": ["the products' complex", "an adduct"], "is_a_saddle": true, "energy_kJ_per_mol": -28.0, "changing_bonds_ang": ["Si–N 2.96"]}, {"between": ["intermediate 2", "an adduct"], "is_a_saddle": true, "energy_kJ_per_mol": -21.8, "changing_bonds_ang": ["N–H 1.40", "F–H 1.29", "O–H 1.09", "O–H 1.14"]}, {"between": ["intermediate 2", "an adduct"], "is_a_saddle": true, "energy_kJ_per_mol": -17.6, "changing_bonds_ang": ["Si–F 2.58"]}, {"between": ["intermediate 2", "an adduct"], "is_a_saddle": true, "energy_kJ_per_mol": -16.1, "changing_bonds_ang": ["Si–O 2.76"]}, {"between": ["an adduct", "an adduct"], "is_a_saddle": true, "energy_kJ_per_mol": -12.5, "changing_bonds_ang": ["N–H 1.43", "F–H 1.12", "O–H 1.12", "O–H 1.23"]}, {"between": ["intermediate 2", "an adduct"], "is_a_saddle": true, "energy_kJ_per_mol": -2.0, "changing_bonds_ang": ["Si–O 2.44", "F–H 1.43", "O–H 1.03"]}, {"between": ["the products' complex", "an adduct"], "is_a_saddle": true, "energy_kJ_per_mol": 1.5, "changing_bonds_ang": ["Si–N 2.92"]}, {"between": ["the reactants' complex", "intermediate 2"], "is_a_saddle": true, "energy_kJ_per_mol": 15.6, "changing_bonds_ang": ["Si–F 2.68"]}, {"between": ["the reactants' complex", "an adduct"], "is_a_saddle": true, "energy_kJ_per_mol": 24.5, "changing_bonds_ang": ["Si–F 2.33"]}]}, "starts_in_the_search": 9113, "series": ["Si–NH₂, with NH₂ or NHSiH₃ on the centre, in which what changes is the number of NHSiH₃ groups on the centre", "Si(NHSiH₃)₂(NH₂)–NH₂ with each etchant"], "structures_ang": {"the separate cluster": ["N -2.078 -1.458 -0.126", "Si -0.740 -0.382 -0.084", "N -0.831 1.268 -0.572", "N 0.408 -1.050 -1.188", "Si 1.712 -0.251 -1.990", "N -0.308 -0.267 1.584", "Si 0.581 0.983 2.375", "H -2.837 -1.350 0.543", "H -2.434 -1.792 -1.020", "H -0.946 1.498 -1.558", "H -1.343 1.936 0.000", "H 0.391 -2.064 -1.290", "H 2.580 0.507 -1.050", "H 2.537 -1.284 -2.667", "H 1.243 0.717 -3.017", "H -0.499 -1.092 2.153", "H 1.868 1.288 1.695", "H -0.177 2.261 2.452", "H 0.874 0.532 3.760"], "the reactants' complex": ["N -1.501 0.512 -2.466", "Si -0.480 -0.276 -1.376", "N 0.224 -1.666 -2.060", "Si 0.307 -3.234 -1.315", "N -1.221 -0.604 0.113", "Si -2.901 -0.916 0.408", "N 0.905 0.844 -0.923", "F 0.198 -0.424 2.648", "F -0.690 1.669 2.943", "O 0.171 3.004 0.783", "O 2.411 -0.209 1.240", "O 2.928 2.586 1.378", "H -1.908 1.426 -2.280", "H -1.524 0.273 -3.454", "H 0.660 -1.588 -2.980", "H -1.041 -3.809 -1.076", "H 1.010 -3.185 -0.008", "H 1.056 -4.118 -2.240", "H -0.638 -0.597 0.962", "H -3.013 -1.652 1.690", "H -3.710 0.327 0.510", "H -3.471 -1.736 -0.690", "H 1.469 1.121 -1.736", "H 1.554 0.393 -0.239", "H -0.269 0.674 2.819", "H -0.231 2.586 1.581", "H 0.576 1.716 -0.456", "H -0.329 3.817 0.620", "H 1.633 -0.378 1.829", "H 2.933 -1.024 1.232", "H 2.878 1.609 1.371", "H 2.011 2.862 1.169"], "saddle 1": ["N -0.342 1.861 0.394", "Si 0.346 0.673 -0.641", "N 0.205 0.704 -2.339", "Si -1.079 0.293 -3.436", "N 0.313 -0.893 0.023", "Si 0.348 -2.439 -0.751", "N 2.132 1.175 -0.436", "F -3.058 -0.929 0.766", "F -2.178 0.316 -0.935", "O 0.027 0.937 3.067", "O 2.663 0.772 2.331", "O -1.340 -1.482 2.737", "H -1.350 1.977 0.302", "H 0.105 2.779 0.403", "H 1.042 1.028 -2.827", "H -1.606 -1.075 -3.230", "H -0.441 0.326 -4.781", "H -2.199 1.263 -3.469", "H 0.118 -0.933 1.025", "H -1.004 -2.971 -1.070", "H 1.010 -3.411 0.155", "H 1.113 -2.337 -2.016", "H 2.339 2.143 -0.709", "H 2.763 0.575 -0.981", "H -2.611 -0.330 -0.075", "H -0.166 1.312 2.171", "H 2.412 1.063 0.569", "H -0.449 0.075 3.060", "H 3.003 -0.125 2.464", "H 1.739 0.753 2.691", "H -1.843 -1.802 3.501", "H -2.014 -1.299 2.038"], "intermediate 1": ["N 2.088 -0.491 0.253", "Si 0.787 0.521 -0.361", "N 0.979 1.433 -1.827", "Si 1.591 3.041 -1.960", "N -0.767 0.541 0.464", "Si -1.308 1.879 1.434", "N 0.157 -1.072 -1.411", "F 1.333 1.854 0.596", "F -2.316 -3.081 0.647", "O -1.027 -1.720 2.106", "O 1.566 -2.287 2.301", "O -2.880 -1.071 -1.149", "H 2.475 -1.179 -0.393", "H 2.866 0.038 0.646", "H 0.732 0.997 -2.713", "H 1.613 3.380 -3.409", "H 2.977 3.190 -1.441", "H 0.754 4.059 -1.273", "H -1.537 0.109 -0.061", "H -2.741 1.625 1.744", "H -0.570 1.958 2.717", "H -1.226 3.202 0.764", "H 0.815 -1.345 -2.148", "H 0.039 -1.891 -0.807", "H -0.753 -0.920 -1.860", "H -2.783 -1.826 -0.531", "H -0.097 -2.062 2.239", "H -1.720 -2.502 1.310", "H 1.766 -1.634 1.562", "H 1.849 -3.149 1.960", "H -0.894 -0.878 1.586", "H -3.769 -0.723 -0.984"], "saddle 2": ["N -0.672 1.640 -0.375", "Si 0.304 0.142 -0.241", "N 0.743 -0.743 -1.660", "Si 2.216 -0.586 -2.549", "N 0.739 -0.368 1.373", "Si 1.988 0.368 2.332", "N -1.391 -0.865 -0.105", "F 1.772 1.058 -0.336", "F -2.781 0.068 2.246", "O -2.812 0.462 -2.328", "O 1.872 -3.038 0.760", "O -1.741 2.139 1.860", "H -1.458 1.556 -1.030", "H -0.116 2.444 -0.672", "H 0.113 -1.465 -2.003", "H 3.429 -0.877 -1.743", "H 2.397 0.756 -3.160", "H 2.158 -1.581 -3.654", "H 0.016 -0.819 1.932", "H 1.872 1.845 2.442", "H 3.345 0.046 1.829", "H 1.860 -0.199 3.701", "H -1.236 -1.877 -0.065", "H -1.995 -0.677 -0.918", "H -1.248 1.963 0.832", "H -1.940 -0.613 0.737", "H -3.778 0.512 -2.398", "H -2.508 0.315 -3.238", "H 1.516 -2.143 0.957", "H 2.038 -3.427 1.631", "H -2.298 1.125 2.090", "H -2.405 2.837 1.752"], "intermediate 2": ["N -0.071 1.014 0.901", "Si -0.930 -0.284 -0.117", "N -1.637 -1.571 0.780", "Si -3.252 -1.632 1.405", "N -0.915 -0.038 -1.821", "Si -2.072 0.860 -2.745", "N 0.784 -1.218 -0.211", "F -2.377 0.645 0.020", "F 2.789 0.305 -1.263", "O 1.895 -0.313 2.524", "O 1.531 2.519 -0.927", "O 4.037 0.335 0.981", "H 0.607 0.621 1.588", "H 0.474 1.659 0.281", "H -1.081 -2.406 0.957", "H -4.292 -1.536 0.350", "H -3.526 -0.574 2.410", "H -3.398 -2.951 2.076", "H -0.150 -0.432 -2.366", "H -2.138 2.294 -2.363", "H -1.633 0.784 -4.164", "H -3.447 0.305 -2.661", "H 1.549 -0.652 -0.654", "H 0.701 -2.080 -0.760", "H -0.739 1.592 1.419", "H 1.130 -1.497 0.713", "H 2.733 -0.086 2.041", "H 2.035 -0.023 3.437", "H 2.048 1.685 -1.134", "H 1.006 2.697 -1.722", "H 4.738 -0.333 0.949", "H 3.601 0.310 0.076"], "saddle 3": ["N 0.154 0.905 1.354", "Si -1.362 0.616 0.411", "N -1.948 -0.960 0.521", "Si -3.406 -1.576 1.245", "N -1.275 1.342 -1.111", "Si -1.411 0.650 -2.699", "N 0.777 -1.111 -0.789", "F -2.391 1.487 1.323", "F 2.321 1.413 -0.028", "O 1.383 -1.359 2.536", "O 2.091 2.453 -2.405", "O 3.630 -0.404 1.291", "H 0.029 1.641 2.060", "H 0.474 0.050 1.871", "H -1.331 -1.650 0.090", "H -4.592 -0.820 0.770", "H -3.376 -1.487 2.727", "H -3.523 -2.997 0.845", "H -1.021 2.335 -1.101", "H -2.208 1.562 -3.556", "H -0.089 0.461 -3.350", "H -2.086 -0.661 -2.589", "H 1.475 -0.367 -0.868", "H 0.704 -1.552 -1.708", "H 0.995 1.184 0.755", "H 1.175 -1.814 -0.164", "H 1.512 -1.319 3.495", "H 2.254 -1.092 2.145", "H 2.172 2.038 -1.504", "H 1.690 1.765 -2.956", "H 3.999 -1.033 0.652", "H 3.185 0.298 0.738"], "the products' complex": ["N -1.169 1.036 0.847", "Si 0.591 0.348 0.288", "N -0.158 -0.620 -0.934", "Si 0.617 -1.752 -1.977", "N 1.197 1.949 0.000", "Si 0.543 3.544 0.060", "N -1.036 -2.602 1.785", "F 2.153 -0.347 -0.120", "F -3.003 -1.014 1.298", "O 0.703 -0.293 1.852", "O -3.278 -0.816 -1.280", "O 4.197 0.539 -1.730", "H -1.116 1.629 1.681", "H -3.235 -0.892 -0.287", "H 4.774 1.042 -1.138", "H 1.646 -1.146 -2.862", "H -0.440 -2.331 -2.850", "H 1.266 -2.880 -1.256", "H -1.923 -2.030 1.582", "H 0.093 3.924 1.427", "H 1.598 4.489 -0.379", "H -0.645 3.702 -0.824", "H -0.813 -3.214 0.994", "H -0.267 -1.918 1.920", "H -1.648 1.581 0.123", "H -1.151 -3.173 2.628", "H 1.578 -0.656 2.051", "H -1.830 0.265 1.087", "H 2.167 1.945 -0.317", "H -1.170 -0.556 -1.071", "H 3.475 0.217 -1.154", "H -3.717 0.031 -1.447"]}, "run_times": ["search by a learned potential (OrbMol-v2) plus a model of solvation (32 atoms): 888 s on 32 vCPUs (AMD EPYC).", "convergence of saddles, with the descents to their ends, by B3LYP-D4 in C-PCM water, in PySCF, 13 runs (32 atoms): 280 to 1,437 s each on 16 vCPUs (AMD EPYC, Intel Xeon).", "relaxation of the lowest candidates by B3LYP-D4 in C-PCM water, in PySCF, 4 runs (32 atoms): 241 to 623 s each on 16 vCPUs (AMD EPYC, Intel Xeon).", "vibrations by B3LYP-D4 in C-PCM water, in PySCF, 7 runs (32 atoms): 681 to 941 s each on 32 vCPUs (AMD EPYC, Intel Xeon).", "def2-TZVPD single points in PySCF, in four functionals in SMD water, and in ωB97M-V also in C-PCM and a vacuum, 12 runs (32 atoms): 585 to 899 s each on 8 vCPUs (AMD EPYC, Intel Xeon).", "search by a learned potential (OrbMol-v2) plus a model of solvation, 3 runs (13 to 19 atoms): 159 to 451 s each on 16 vCPUs (AMD EPYC).", "relaxation of the lowest candidates by B3LYP-D4 in C-PCM water, in PySCF, 2 runs (17 to 19 atoms): 163 to 219 s each on 8 vCPUs (AMD EPYC).", "vibrations by B3LYP-D4 in C-PCM water, in PySCF, 2 runs (17 to 19 atoms): 234 to 304 s each on 16 vCPUs (AMD EPYC).", "relaxation of the lowest candidates by B3LYP-D4 in C-PCM water, in PySCF, 3 runs (2 to 13 atoms): 12 to 132 s each on 4 vCPUs (AMD EPYC, Intel Xeon).", "vibrations by B3LYP-D4 in C-PCM water, in PySCF, 3 runs (2 to 13 atoms): 7 to 175 s each on 4 vCPUs (AMD EPYC).", "search by a learned potential (OrbMol-v2) plus a model of solvation, 2 runs (2 to 4 atoms): 11 to 14 s each on 4 vCPUs (AMD EPYC).", "def2-TZVPD single points in PySCF, in four functionals in SMD water, and in ωB97M-V also in C-PCM and a vacuum, 5 runs (2 to 19 atoms): 11 to 300 s each on 4 vCPUs (AMD EPYC)."]}